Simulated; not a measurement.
{"step": "CH3N* → CH2N* + H*", "face": "ε-TaN(10-11)", "about": "Part of a network of reactions for the thermal atomic layer deposition of TaN on itself. The slab was cut from the crystal at rev-vdW-DF2's lattice (a = 5.210, c = 2.913 Å), and is 9.2 Å thick, with its lowest 58% of atoms held and N outermost. In rev-vdW-DF2 it had the lowest surface energy of 12 endings with the film's own formula, of 4 low-index faces that aren't polar, each in its smallest cell. In rev-vdW-DF2's tests of this slab with Cl, CO and an adatom, a finer k-mesh than the energies' moved an energy of adsorption by up to 0.02 eV (0.7%), a wider cell (where the site was the same) by 0.006 eV (0.3%), and more held layers by 0.03 eV (1.1%), where the percentages are of those energies' mean size. Vibrations are taken on a rigid slab, so by the reduced mass the stretch of a bond to one of its N, other than H's, can be a quarter or more too low. The film is taken to be this form of the crystal, though it may grow in another, or be amorphous.", "method": "Plane-wave PAW DFT in our DFT code. rev-vdW-DF2 made the structures and vibrations, from starts that learned potentials proposed, and r²SCAN+rVV10, optB88-vdW and RPBE are single points on those structures. optB88-vdW is close kin to rev-vdW-DF2, so their agreement shows little, and RPBE has no dispersion, so it binds large fragments too weakly. A star marks what is adsorbed. Each fragment is alone in its cell on a clean face, where a film that grows is crowded and rough. Energies are electronic, with no zero-point energy unless they say so. The slab is Ta48N48, with its lowest 56 atoms held, in a cell of 1.12 nm² by 25 Å, with a dipole correction. Its k-mesh is 2×2 shifted for structures and 3×3 shifted for energies, which are extrapolated from a Gaussian smearing of 0.2 eV. Each energy had a search for lower electronic states. rev-vdW-DF2's also tested for a magnet, and the other methods have spin only where it found one. Wavenumbers are with the slab held still, so by the reduced mass the stretch of a bond to one of its atoms is too low, by up to about half where that atom is much the lighter. Reactants and products are each at their lowest found, and apart, from runs that aren't among those timed here. Atoms count as bonded within 1.22 times the sum of their covalent radii plus 0.1 Å, and hollows of different stacking aren't told apart.", "search": "The learned potential PET-MAD began 18 scans and 40 guesses with the bonds half made, and refined the lowest, which it also tried at 24 other places. Another learned potential climbed from 32 copies of the lowest tops. DFT tried 4 of the lowest paths, and a lower one may exist. Moves between sites and conformers are taken to be faster than the step. One calculator jumped between all these structures, which is the likely cause of any warning on its trajectory's energy.", "known_errors": ["Against 15 barriers of small molecules on Ru, Rh, Ir and NiAl, derived from measurements (three are those of functionals that match molecular beams, one of them RPBE), the mean absolute error was 0.41 eV (46% of the mean size) in rev-vdW-DF2, 0.50 (55%) in r²SCAN+rVV10, 0.35 (39%) in optB88-vdW and 0.16 (18%) in RPBE. On average rev-vdW-DF2 put the 7 from the gas 0.56 eV (77%) too low, the 5 splittings on the surface 0.29 eV (31%) too low and the 3 recombinations 0.28 eV (22%) too high. In rev-vdW-DF2, 29 differences between them of over 0.2 eV (0.87 on average) were 58% off, and 86% had the right sign. So rev-vdW-DF2 missed our pass mark (0.2 eV and 25%, with differences under 50% off and 85% right in sign). RPBE met it. Trends between faces are barely tested. No measured case had a halogen, a precursor or a large ligand, or was on Mo or a silicide.", "A random 162 steps were searched again on PET-MAD alone, about three times as hard and from another seed. In rev-vdW-DF2 its top was over 0.1 eV lower (about 14% of a typical barrier) in 24, and that much higher in 11. Only 10 of the lower ones were converged saddles that lead to the products, and those were at most 0.5 eV lower.", "As a test of the program alone, VASP made r²SCAN+rVV10 single points on the same structures for 1099 steps of smaller fragments without spin. Its barriers differed from our DFT code's by a mean 0.004 eV (0.6% of their mean size), and by at most 0.03."], "outcome": "The top is a saddle that was converged on DFT's forces, with a negative curvature along its mode. DFT relaxations from its two sides gave the structures before and after it. Those could stop at 0.05 eV/Å, so either may be a shelf and no true minimum.", "top_above_the_reactants_eV": {"rev-vdW-DF2": 0.85, "r²SCAN+rVV10": 0.9, "optB88-vdW": 0.85, "RPBE": 0.93, "range": "0.08 eV, 9% of their mean size (0.05 eV without RPBE)"}, "reaction_energy_eV": {"rev-vdW-DF2": -0.51, "r²SCAN+rVV10": -0.63, "optB88-vdW": -0.42, "RPBE": -0.15, "range": "0.48 eV, 112% of their mean size (0.21 eV without RPBE)", "signs": "agree"}, "rates": {"about": "By transition-state theory, at kT/h over the highest in free energy of the top and the two sides, with no tunnelling, diffusion or count of equivalent paths. Where two fragments meet, a constant is per site, and is to be multiplied by both coverages. The adsorbate's atoms vibrate harmonically on a rigid slab, with imaginary modes and those under 50 cm⁻¹ raised to that, which understates the entropy of what is loosely bound.", "°C": [200, 300, 400], "forward": {"rev-vdW-DF2_zero_point_change_to_the_top_eV": -0.16, "rev-vdW-DF2_prefactor_over_the_top_at_300_°C_per_s": "3.1e+12", "log10_rate_constant_per_s": {"rev-vdW-DF2": [5.1, 6.4, 7.4], "r²SCAN+rVV10": [4.6, 6.0, 7.0], "optB88-vdW": [5.1, 6.5, 7.4], "RPBE": [4.3, 5.7, 6.8], "range": [0.8, 0.8, 0.6], "range_without_RPBE": [0.5, 0.5, 0.4]}}, "backward": {"rev-vdW-DF2_zero_point_change_to_the_top_eV": -0.04, "rev-vdW-DF2_prefactor_over_the_top_at_300_°C_per_s": "4.1e+13", "log10_rate_constant_per_s": {"rev-vdW-DF2": [-0.5, 2.0, 3.8], "r²SCAN+rVV10": [-2.4, 0.5, 2.5], "optB88-vdW": [0.4, 2.8, 4.5], "RPBE": [2.4, 4.5, 5.9], "range": [4.8, 4.0, 3.4], "range_without_RPBE": [2.8, 2.3, 2.0]}}}, "in_rev-vdW-DF2": {"apart": {"CH3N*": "N to 2 Ta", "CH2N*": "C to 2 Ta; H to 1 Ta; N to 3 Ta", "H*": "H to 2 Ta"}, "along_the_path": {"before": {"eV_against_the_top_on_the_structures_mesh": -0.83, "parting_C1–H4_Å": 1.1, "bonded": "N to 3 Ta"}, "top": {"eV_against_the_top_on_the_structures_mesh": 0.0, "parting_C1–H4_Å": 2.45, "bonded": "C to 1 Ta; H to 1 Ta; N to 3 Ta"}, "after": {"eV_against_the_top_on_the_structures_mesh": -0.68, "parting_C1–H4_Å": 3.54, "bonded": "C to 1 Ta; H to 3 Ta; N to 3 Ta"}}, "at_the_top": {"bonds_to_the_slab_Å": {"C1–Ta(s)": [2.46], "H4–Ta(s)": [1.83], "N5–Ta(s)": [2.11, 2.29, 2.45]}, "own_bonds_Å": {"C1–H2": 1.09, "C1–H3": 1.1, "C1–N5": 1.35}, "bader_charge_e": -1.31, "bader_charges_e": {"C1": 0.35, "H2": 0.05, "H3": 0.05, "H4": -0.38, "N5": -1.37}, "work_function_eV": {"clean": 4.28, "with_it": 4.21}, "d_band_centre_of_the_bonded_atoms_when_clean_eV": 0.94, "largest_move_of_a_slab_atom_Å": 0.2, "wavenumbers_cm-1": "235i 108 198 317 351 522 641 745 871 1112 1251 1458 1565 2973 3075", "structure_Å": "C1 0.00 0.00 1.66; H2 -0.88 0.11 2.29; H3 0.98 0.10 2.14; H4 -0.61 2.29 1.02; N5 -0.11 -0.61 0.46; Ta(s) -0.05 1.30 -0.43; Ta(s) 1.27 -1.37 -1.20; Ta(s) -2.07 -1.34 -0.81"}}, "run_times": ["a search for a fragment's poses with the learned potential PET-MAD (101 atoms): 201 s on 16 vCPUs (AMD EPYC).", "a search for a step's saddles with the learned potential PET-MAD (101 atoms): 866 s on 16 vCPUs (Intel Xeon).", "rev-vdW-DF2 search for a saddle and its ends in our DFT code, with the learned potential PET-MAD choosing the steps, 2 runs (101 atoms): 794 to 1,672 s each on 16 vCPUs (AMD EPYC).", "rev-vdW-DF2 relaxation of a slab in our DFT code (96 atoms): 72 s on 16 vCPUs (AMD EPYC).", "rev-vdW-DF2 single point on a slab in our DFT code, with a search for lower electronic states, 3 runs (96 to 101 atoms): 51 to 1,028 s each on 16 vCPUs (AMD EPYC, Intel Xeon).", "r²SCAN+rVV10 single point on a slab in our DFT code, with a search for lower electronic states, 2 runs (96 to 101 atoms): 283 to 514 s each on 16 vCPUs (AMD EPYC, Intel Xeon).", "optB88-vdW single point on a slab in our DFT code, with a search for lower electronic states, 2 runs (96 to 101 atoms): 78 to 110 s each on 16 vCPUs (AMD EPYC).", "RPBE single point on a slab in our DFT code, with a search for lower electronic states, 2 runs (96 to 101 atoms): 153 to 270 s each on 16 vCPUs (Intel Xeon).", "searches for saddles and their ends with a learned potential, and not DFT (101 atoms): 39 s on one shared H100.", "rev-vdW-DF2 force constants of an adsorbate by finite differences in our DFT code (101 atoms): 804 s on 16 vCPUs (AMD EPYC)."]}